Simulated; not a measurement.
{"formula": "Ca3Hf2NbN6", "space_group": "C2/m", "property": "electric field gradients and quadrupole couplings", "method": {"name": "r²SCAN", "program": "dft", "known_error": "In our tests on 74 crystals, 83 quadrupole couplings of various elements lay typically 10% from the measured ones, and within 25% four times in five, though small ones can be far off."}, "notes": ["The gradients are for atoms at rest. Vzz is the tensor's principal value of largest size. A coupling is the size of eQVzz/h, for the isotope's tabulated quadrupole moment Q (Stone, IAEA, INDC(NDS)-0833, 2021). A site's number counts its element's sites in the structure's order.", "Spin–orbit coupling is left out, which can move the gradients at and beside Hf. In our tests it moved some heavy elements' by next to nothing, and Bi's in Bi₂Se₃ by over half."], "caution": "Some of these results are doubtful; see the notes after them.", "values": {"sites": {"Ca1": {"Vzz_1e21_V_per_m2": -2.6, "asymmetry": 0.33, "isotope": "43Ca", "quadrupole_coupling_size_MHz": 2.56, "highest_NQR_line_MHz": 0.543}, "Ca2": {"Vzz_1e21_V_per_m2": -2.53, "asymmetry": 0.13, "isotope": "43Ca", "quadrupole_coupling_size_MHz": 2.49, "highest_NQR_line_MHz": 0.533}, "Hf": {"Vzz_1e21_V_per_m2": 4.55, "asymmetry": 0.05, "isotope": "177Hf", "quadrupole_coupling_size_MHz": 371, "highest_NQR_line_MHz": 79.4}, "Nb": {"Vzz_1e21_V_per_m2": 1.0, "asymmetry": 0.27, "Vzz_axis": "at 49° to its shortest bond (to N)", "isotope": "93Nb", "quadrupole_coupling_size_MHz": 7.71, "highest_NQR_line_MHz": 1.28}, "N1": {"Vzz_1e21_V_per_m2": 0.42, "asymmetry": 0.53, "isotope": "14N", "quadrupole_coupling_size_MHz": 0.209, "highest_NQR_line_MHz": 0.184}, "N2": {"Vzz_1e21_V_per_m2": 0.38, "asymmetry": 0.42, "isotope": "14N", "quadrupole_coupling_size_MHz": 0.187, "highest_NQR_line_MHz": 0.16}}}, "structure": {"cell": {"a": 5.613, "b": 9.72, "c": 5.868, "beta": 108.61}, "sites": [["Ca", "2a", 0, 0, 0], ["Ca", "4g", 0, 0.3336, 0], ["Hf", "4h", 0, 0.1666, 0.5], ["Nb", "2d", 0, 0.5, 0.5], ["N", "4i", 0.2437, 0, 0.7128], ["N", "8j", 0.2343, 0.3365, 0.7125]], "relaxed_in": "r²SCAN", "starting_structure": "a calculated one from the Alexandria database"}, "ground_state": {"method": "r²SCAN", "program": "dft", "energy_above_hull_meV_per_atom": 12, "magnetic_order": "none"}, "notes_on_the_results": {"notes": ["At Nb, a coarser mesh of k-points changes the gradient by 10%.", "By Löwdin's projections, Nb's d orbitals hold 3.47 electrons, and dxy + dx²−y² − (dxz + dyz)/2 − dz² is −0.03, with z along the axis of Vzz. These counts move charge from anions to cations, so they compare only between sites with like neighbours, and to about 0.03 electron. A positive imbalance makes Vzz more positive, but uneven p orbitals, which aren't counted, often outweigh it.", "At Ca1, Ca2, Hf, N1 and N2, a coarser mesh of k-points may change the gradient by up to a quarter, or by 0.04 × 10²¹ V/m² where it is small.", "The remaining notes are on the crystal's structure and ground state.", "The ground state's Fermi level lies about 1.0 eV above a gap of about 0.6 eV, with 1 electron between them for every 12 atoms."]}, "run_times": {"this_property": ["r²SCAN single point with electric field gradients, 2 runs (12 atoms): 10 s (648 k-points) and 26 s (1,440 k-points) on 16 vCPUs (AMD EPYC).", "r²SCAN single point (12 atoms, 648 k-points): 17 s on 16 vCPUs (AMD EPYC).", "Together these used 14 vCPU-minutes."]}}